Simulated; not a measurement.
{"formula": "CaV0.25Rh0.75O3", "space_group": "Pnma", "property": "random alloy", "of": {"alloy": "CaV1-xRhxO3", "x": 0.75}, "method": {"name": "r²SCAN+U (U = 1 eV on V) on a special quasirandom cell of 80 atoms, at 0 K and without the entropy of mixing", "program": "The DFT code, and icet 4.0 for the arrangement", "known_error": "We have no test on such alloys, and in our tests on eight alloys of two metals, the mixing energy missed the measured or fitted one by 17 meV per atom on average, and by 48 in Cu–Au."}, "notes": ["In our tests two codes' mixing energies differed by up to 1.3 meV per atom, which here would be 0.03 eV in the interaction parameter.", "r²SCAN+U can choose the wrong magnetic order for an end member, or give one to a crystal that really has none.", "Spin–orbit coupling is left out, though it is strong on Rh, and can change or remove the moments, and with them the order and any gap.", "The cell holds only 4 V atoms, so it is a rough stand-in for a random alloy.", "The distances are means over each shared site's 6 nearest atoms.", "The formation energy is relative to fcc Ca, fcc Rh, V's fitted energy and O₂'s fitted energy."], "caution": "Some of these results are doubtful; see the notes after them.", "values": {"mixing_energy_meV_per_atom": -21.9, "interaction_parameter_eV_per_shared_site": -0.583, "formation_energy_eV_per_atom": -2.244, "net_spin_moment_μB_per_atom": 0.1, "mean_sizes_of_spin_moments_in_atomic_spheres_μB": {"Rh": 0.35, "O": 0.06}, "density_g_per_cm3": 5.31, "volume_Å3_per_atom": 11.13, "volume_above_vegards_law_percent": -0.1, "mean_nearest_neighbour_distances_Å": {"V–O": 1.9, "Rh–O": 2.01}}, "structure": {"cell": {"a": 5.524, "b": 7.594, "c": 5.305}, "sites": [["Ca", "4c", 0.0595, 0.25, 0.485], [{"V": 0.25, "Rh": 0.75}, "4a", 0, 0, 0], ["O", "4c", 0.4709, 0.25, 0.5941], ["O", "8d", 0.1997, 0.5476, 0.6982]], "relaxed_in": "r²SCAN+U", "starting_structure": "one between the relaxed CaVO3 and CaRhO3, both begun in the structure of CaVO3, which is a calculated one from the Materials Project"}, "ground_state": {"method": "r²SCAN+U", "program": "dft", "energy_above_hull_meV_per_atom": 44}, "notes_on_the_results": {"notes": ["The cell has no gap in r²SCAN+U, so HSE06 wasn't run.", "Among measured and predicted phases the hull is of CaRhO3 (Cmcm), Ca10V6O25 (P-6), CaRh2O4 (Pnma) and CaRh3O6 (P2_1/c), and lies 66 meV per atom below the end members in this structure, from which the mixing energy is taken.", "The mixing energy takes the end members on the cell's own k-points, and would be −21.9 meV per atom with them on their usual meshes. In our tests on small cells of metals, the k-points left errors of up to 4 meV per atom in the mixing energy.", "The cell's spins were started in the ferromagnetic order that was found for CaRhO3, with its ions' orbitals filled as in the end members. Another cell, which was started in CaVO3's order, gave a mixing energy of −18.9 meV per atom, at x = 0.75. No other start was tried, so a lower state may exist, and a real alloy's spins may be disordered. The mixing energy is taken from each end member's own lowest state, which for CaVO3 is antiferromagnetic.", "The cell comes out as a metal with its U, which suits insulators: a U favours moments, and an order of charges or orbitals that would open a gap can be missed.", "A U can give moments to a compound with one d electron that really has none, as it does the metal SrVO₃, and VO₂, whose ions really pair. An end member here has similarly small moments, so the alloy's values may share that doubt.", "The structure is the supercell's average, in CaVO3's symmetry, and the atoms lie up to 0.19 Å from its sites. A learned potential took the relaxation's first steps, and DFT finished it."]}, "run_times": {"this_property": ["r²SCAN+U single point, 5 runs (20 atoms): from 13 s (150 k-points, light settings) to 21 s (36 k-points, spin-polarised) on 4 vCPUs (AMD EPYC), summing to 77 s.", "r²SCAN+U single point, 23 runs (spin-polarised): from 10 s (20 atoms, 192 k-points, light settings) to 60 s (40 atoms, 96 k-points, light settings) on 16 vCPUs, summing to 10 min.", "r²SCAN+U search for the lowest filling of the orbitals, 2 runs (20 atoms, 18 k-points, spin-polarised, light settings): 15 s to 5.1 min each on 4 vCPUs (AMD EPYC).", "r²SCAN+U relaxation, 2 runs (20 atoms, spin-polarised): 18 s (96 k-points, 10 steps) and 42 s (200 k-points, 8 steps) on 16 vCPUs (AMD EPYC).", "r²SCAN+U single point with band energies, 3 runs (20 atoms, 200 k-points, spin-polarised): from 16 s (bands at 10 k-points) to 32 s (bands at 181 k-points) on 16 vCPUs (AMD EPYC), summing to 73 s.", "The learned potential PET-MAD, first guess at the structure, which DFT may not use (20 atoms): 9 s on 4 vCPUs (AMD EPYC).", "r²SCAN single point, 3 runs (20 atoms): from 23 s (144 k-points, light settings) to 41 s (54 k-points, spin-polarised) on 4 vCPUs (Intel Xeon), summing to 1.7 min.", "r²SCAN single point, 34 runs (spin-polarised): from 8 s (20 atoms, 192 k-points, light settings) to 4.5 min (80 atoms, 128 k-points) on 16 vCPUs, summing to 22 min.", "r²SCAN relaxation, 9 runs (spin-polarised): from 7 s (20 atoms, 72 k-points, 2 steps) to 4.8 min (80 atoms, 48 k-points, 5 steps) on 16 vCPUs, summing to 13 min.", "r²SCAN single point with band energies, 2 runs (20 atoms, 512 k-points, spin-polarised): 56 s (bands at 37 k-points) and 77 s (bands at 205 k-points) on 16 vCPUs (Intel Xeon).", "The learned potential PET-OMat, relaxations of the shaken end members, with the choice of their supercell (80 atoms): 28 s on 4 vCPUs (AMD EPYC).", "icet and the learned potential PET-OMat, search for a special quasirandom structure, and its relaxation to start DFT from (80 atoms): 75 s on 4 vCPUs (AMD EPYC).", "r²SCAN+U relaxation, 4 runs (80 atoms, 60 k-points, spin-polarised): from 16 min to 22 min (both of those: 7 steps) on 16 vCPUs (Intel Xeon), summing to 78 min.", "r²SCAN+U single point, 2 runs (80 atoms, 5×5×5 k-mesh, spin-polarised): 16 to 21 min each on 16 vCPUs (Intel Xeon).", "Together these used 45 vCPU-hours.", "Its runs, timed or not, include those on its pure end members."]}}